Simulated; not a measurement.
{"subject": "SiGe with Zn on 3.12% of the Si sites (7.3×10²⁰ cm⁻³)", "series": ["Dopants on 3.12% of the Si sites of SiGe (7.3×10²⁰ cm⁻³)", "Zn on Si in SiGe"], "host": {"name": "SiGe", "space_group": "F-43m", "conventional_vectors_ang": {"a": [5.547, 0.0, 0.0], "b": [0.0, 5.547, 0.0], "c": [0.0, 0.0, 5.547]}, "about": "Its lattice was relaxed beforehand in our DFT code, with r²SCAN. It's an ordered model of an alloy whose real crystals are usually disordered.", "conduction_edge_at": "0.83 of the way from Γ to X", "valence_edge_at": "Γ"}, "cell": {"about": "One neutral dopant in a periodic cell with the undoped lattice, so the dopants form an ordered array, all of them substitutional, with no pairs, clusters or compensating defects. It doesn't show whether so much can be dissolved, or how much of it would be active in a real sample. In particular, one neutral dopant can't form a negative DX centre by taking another's electron.", "formula": "Ge32Si31Zn", "nearest_dopants_apart_ang": 11.1, "vectors_ang": [[11.094, 0.0, 0.0], [0.0, 11.094, 0.0], [0.0, 0.0, 11.094]]}, "structure": {"method": "r²SCAN in VASP 6.6.1 (our patched build), on a k-mesh of 3×3×3, through Γ, with our own optimiser. PBEsol first relaxed 6 starts with no symmetry in a cell of 64 atoms: the dopant on its site, with its neighbours moved out or in, with a bond broken in either of two ways, and shaken. r²SCAN then relaxed the lowest few there, each with the symmetry that it nearly had, and the best once more with no symmetry and a bond stretched. A form with less symmetry is taken only if it's lower by about 0.03 eV. In r²SCAN, a dopant whose valence differs from the replaced atom's began with a moment, and unless one is given lost it, or was lower without it. A hybrid's own relaxation, which wasn't run, might trap a carrier that this leaves free.", "site": "Si site, beside 4 Ge", "point_group": "-43m", "keeps_the_site's_symmetry": true, "dopant's_move_ang": 0.0, "bonds_ang": ["Ge 2.405", "Ge 2.405", "Ge 2.405", "Ge 2.405"], "the_replaced_atom's_bonds_ang": ["Ge 2.402", "Ge 2.402", "Ge 2.402", "Ge 2.402"], "atoms_near_the_dopant_ang": ["Zn 0.000 0.000 0.000", "Ge -1.389 -1.389 -1.389", "Ge -1.389 1.389 1.389", "Ge 1.389 -1.389 1.389", "Ge 1.389 1.389 -1.389", "Si -0.015 2.771 2.771", "Si 0.015 2.771 -2.771", "Si 0.015 -2.771 2.771", "Si -0.015 -2.771 -2.771", "Si 2.771 -0.015 2.771", "Si 2.771 0.015 -2.771", "Si 2.771 2.771 -0.015", "Si 2.771 -2.771 0.015", "Si -2.771 0.015 2.771", "Si -2.771 -0.015 -2.771", "Si -2.771 2.771 0.015", "Si -2.771 -2.771 -0.015"]}, "lattice_strain": {"method": "r²SCAN in VASP 6.6.1 (our patched build): the doped cell's stress, less the undoped cell's and corrected for the plane waves' cutoff and the forces left on its atoms, over the host's stiffness. This is the strain that would free the cell, to first order, averaged over the dopant's orientations. It includes the free carriers' own effect. The bands below are at the undoped lattice, and the gap's further change is the undoped host's under this strain, in r²SCAN.", "known_error": "Against measured lattices, for 17 dopants in Si, Ge, diamond, GaAs, GaSb and two oxides, the median error in the strain over the dopants' density was 0.25 Å³, or 9%, with every sign right, which passed our check. In those oxides, Nb's in SrTiO₃ was 1% too large, and Sn's in In₂O₃ 37% too small. It has no layered host.", "mean_linear_strain_percent": 0.042, "linear_strain_over_the_dopants'_density_ang3": 0.57, "gap's_further_change_eV": 0.002}, "bands": {"method": "Each method is a self-consistent run in VASP 6.6.1 (our patched build) on the structure above, with a Gaussian smearing of 0.08 eV and no spin–orbit coupling. Our own script unfolds its orbitals by projecting them on the host's Bloch states. A doped cell's band edge is where most of the weight of the host's edge state has gone, so the dopant's own states may lie in the gap beyond it. Where the dopant splits degenerate states, an edge or valley is the mean of those that fold onto one k-point of the cell. Changes are from the same cell with no dopant, and an edge's own shift is against the mean potential at the cores of the host's atoms beyond the dopant's neighbours. A share on an atom is that of the weight within all the atoms' spheres. Carriers count as free where over half of their orbital (or 35%, if that gives a whole number of them) lies on the host's few states nearest the edge, or nearly all on its nearest dozen, and the edge itself holds some. Two filled orbitals that share one such state evenly count as one. The plane waves reach 430 eV, with the PAW files Ge_GW, Si_GW and Zn_GW. The undoped host's Fermi surface for that many carriers comes from fine k-meshes of its primitive cell, in the same method, at 0 K, and gives the rigid bands' values. The unfolded band's shift and slope at 4 pairs of k-points then give the values with the dopant, and those with the same carriers in a uniform background in its place. Those points lie away from the array's Bragg planes, on HSE06's surface for the nearest of 0.5, 1, 2 or 3 carriers in the cell. An ordered array also slows an orbital just by mixing in the host's states that it folds nearby, as a random alloy wouldn't. So the slope is divided by that which the same mixture of up to 14 of the nearest would have in the rigid bands. The Fermi level and the edges keep the array's repulsion between those states, except among nearly level ones, whose mean is taken. The optical mass is ne²/ε₀ωp², with ωp unscreened, so a measured plasma edge lies lower by about √ε∞. It has no enhancement by phonons. None of these functionals has the carriers' dynamical screening, which narrows a real doped crystal's gap, and only the hybrid has part of their exchange. The array folds host states near the valence edge onto each other, and the dopant's self-consistent potential mixes them. The scattering potential is the root-mean-square matrix element between those that first become nearly level, about 0.34 eV from the edge and 0.57 Å⁻¹ apart, times the cell's volume. Where a second band is nearly level at the same wavevector, the mean includes the element with it too, which may be zero by symmetry. In the Born approximation the rate of scattering between them goes as its square. It isn't a mobility, and says nothing of scattering between other states. It's left out where the dopant mixes them strongly with further levels.", "known_error": "The masses missed our check against measured plasma energies: for 10 pairs of host and dopant, HSE06's median error was 32%, and the meta-GGAs' 19 to 34%. In HSE06, Mo in In₂O₃ got no mass, and counts as a miss. P in Ge was within 1%, Sn in In₂O₃ about 10% too light, C in GaAs 45% too heavy, and Nb in SrTiO₃ 65% too light. Two labs' masses for Al in ZnO themselves differ by a factor of 1.8. The rise of the absorption edge, or of the Fermi level over the valence edge, missed our check: for 10 donors in oxides and GaN, HSE06's was always above the measured one, by a median of 0.24 eV, or 82%, and the meta-GGAs' by 0.23 to 0.29 eV. It had the right order in 39 of the 41 pairs of one lab's samples that differ by over 0.05 eV. The gap's narrowing by carriers missed our check: for Si in β-Ga₂O₃ and Zn in GaAs, HSE06 gave only about 12% of that inferred from measurements, and the meta-GGAs about 5%. In our tests on F in ZnO and Al in Si, a cutoff of 620 eV with finer grids moved the meta-GGAs' change of gap, Fermi level and mass by at most 1%. For Al in 54 atoms of Si, a finer k-mesh moved HSE06's by 3%, 1% and under 1%. The array's shape matters. For 147 dopants in two shapes of cell, scaled to one concentration, r²SCAN's change of gap differed by a median of 0.012 eV (28% of it), and for one in ten by over 0.04 eV, or more than its own size. Between two shapes of cell, for 120 donors and acceptors in r²SCAN, the dopant's effect on the Fermi level differed by a median of 0.006 eV (2% of its depth), and for one in ten by over 0.04 eV (9%). Its effect on the mass differed by under 4% of the mass for nine in ten.", "HSE06, a screened hybrid": {"k_mesh": "2×2×2, shifted off Γ", "spin": "It was run without spin.", "outcome": "Each dopant gives 2 free holes to the host's valence band, or 1.5×10²¹ cm⁻³.", "undoped_gap_eV": 1.091, "gap_change_eV": -0.233, "conduction_edge": {"shift_eV": 0.08, "weight_kept_percent": 98, "on_the_dopant_percent": 0.7}, "valence_edge": {"shift_eV": 0.314, "weight_kept_percent": 82, "on_the_dopant_percent": 5.8, "split_between": [{"shift_eV": -0.641, "weight_percent": 17}, {"shift_eV": 0.314, "weight_percent": 82}]}, "next_valleys": [{"band": "conduction", "at": "L", "from_the_edge_when_undoped_eV": 0.427, "change_eV": 0.015}], "free_holes": {"undoped_in_a_uniform_background": {"gap_change_eV": -0.012, "optical_mass_in_electron_masses": 0.341, "unscreened_plasma_energy_eV": 2.43}, "undoped_with_rigid_bands": {"optical_mass_in_electron_masses": 0.344, "unscreened_plasma_energy_eV": 2.42, "states_at_the_fermi_level_per_eV_cm3": 5.4e+21}}, "band_at_the_fermi_surface": {"slope_over_the_undoped_band's": 0.97, "at_each_pair_of_k_points": [0.97, 0.97, 0.98], "with_only_the_seven_nearest_put_down_to_the_array": 0.86, "with_the_array's_own_slowing": 0.79, "weight_kept_percent": 64, "on_the_dopant_percent": 8.3, "mostly_in_its_shell": "p", "on_the_replaced_atom_when_undoped_percent": 1.3}, "scattering_potential_for_holes_eV_ang3": 170.0, "notes": ["At some of the sampled k-points the unfolded band isn't well defined, and the values rest on the others.", "The dopant's effect on the Fermi level's depth is uncertain, as another method's note shows.", "The mass with the dopant is rough, and may change much with the cell, since the band keeps only 64% of its weight at the sampled k-points."]}, "r²SCAN, a meta-GGA": {"k_mesh": "6×6×6, shifted off Γ", "spin": "It was started with a moment, and lost it.", "outcome": "Each dopant gives 2 free holes to the host's valence band, or 1.5×10²¹ cm⁻³.", "undoped_gap_eV": 0.774, "gap_change_eV": -0.173, "conduction_edge": {"shift_eV": 0.085, "weight_kept_percent": 98, "on_the_dopant_percent": 0.7}, "valence_edge": {"shift_eV": 0.258, "weight_kept_percent": 83, "on_the_dopant_percent": 5.9, "split_between": [{"shift_eV": -0.644, "weight_percent": 15}, {"shift_eV": 0.258, "weight_percent": 83}]}, "next_valleys": [{"band": "conduction", "at": "L", "from_the_edge_when_undoped_eV": 0.421, "change_eV": 0.013}], "free_holes": {"undoped_in_a_uniform_background": {"gap_change_eV": 0.032, "optical_mass_in_electron_masses": 0.345, "unscreened_plasma_energy_eV": 2.42}, "undoped_with_rigid_bands": {"optical_mass_in_electron_masses": 0.342, "unscreened_plasma_energy_eV": 2.43, "states_at_the_fermi_level_per_eV_cm3": 5.5e+21}, "rigid_bands'_change_with_spin_orbit_coupling": {"fermi_level's_depth_eV": 0.056, "optical_mass_percent": 6}}, "band_at_the_fermi_surface": {"slope_over_the_undoped_band's": 0.95, "at_each_pair_of_k_points": [0.95, 0.95, 0.96], "with_only_the_seven_nearest_put_down_to_the_array": 0.85, "with_the_array's_own_slowing": 0.79, "weight_kept_percent": 65, "on_the_dopant_percent": 8.7, "mostly_in_its_shell": "p", "on_the_replaced_atom_when_undoped_percent": 1.2}, "scattering_potential_for_holes_eV_ang3": 150.0, "notes": ["At some of the sampled k-points the unfolded band isn't well defined, and the values rest on the others.", "The dopant's effect on the Fermi level's depth is uncertain. Against the uniform background it's -0.05 eV by the sampled k-points, but -0.10 eV by the two cells' own k-meshes, of a depth of 0.40 eV.", "The mass with the dopant is rough, and may change much with the cell, since the band keeps only 65% of its weight at the sampled k-points."]}, "TASK, a meta-GGA made for band gaps": {"k_mesh": "6×6×6, shifted off Γ", "spin": "It was started with a moment, and lost it.", "outcome": "Each dopant gives 2 free holes to the host's valence band, or 1.5×10²¹ cm⁻³.", "undoped_gap_eV": 1.106, "gap_change_eV": -0.188, "conduction_edge": {"shift_eV": 0.091, "weight_kept_percent": 98, "on_the_dopant_percent": 0.6}, "valence_edge": {"shift_eV": 0.28, "weight_kept_percent": 84, "on_the_dopant_percent": 5.8, "split_between": [{"shift_eV": -0.719, "weight_percent": 15}, {"shift_eV": 0.281, "weight_percent": 84}]}, "next_valleys": [{"band": "conduction", "at": "L", "from_the_edge_when_undoped_eV": 0.541, "change_eV": 0.012}], "free_holes": {"undoped_in_a_uniform_background": {"gap_change_eV": 0.035, "optical_mass_in_electron_masses": 0.319, "unscreened_plasma_energy_eV": 2.52}, "undoped_with_rigid_bands": {"optical_mass_in_electron_masses": 0.317, "unscreened_plasma_energy_eV": 2.52, "states_at_the_fermi_level_per_eV_cm3": 5e+21}}, "band_at_the_fermi_surface": {"slope_over_the_undoped_band's": 0.93, "at_each_pair_of_k_points": [0.93, 0.93, 0.94], "with_only_the_seven_nearest_put_down_to_the_array": 0.83, "with_the_array's_own_slowing": 0.77, "weight_kept_percent": 64, "on_the_dopant_percent": 9.0, "mostly_in_its_shell": "p", "on_the_replaced_atom_when_undoped_percent": 1.2}, "scattering_potential_for_holes_eV_ang3": 170.0, "notes": ["At some of the sampled k-points the unfolded band isn't well defined, and the values rest on the others.", "The dopant's effect on the Fermi level's depth is uncertain. Against the uniform background it's -0.06 eV by the sampled k-points, but -0.12 eV by the two cells' own k-meshes, of a depth of 0.43 eV.", "The mass with the dopant is rough, and may change much with the cell, since the band keeps only 64% of its weight at the sampled k-points."]}, "LAK, a meta-GGA made for gaps and bonding": {"k_mesh": "6×6×6, shifted off Γ", "spin": "It was started with a moment, and lost it.", "outcome": "Each dopant gives 2 free holes to the host's valence band, or 1.5×10²¹ cm⁻³.", "undoped_gap_eV": 1.112, "gap_change_eV": -0.207, "conduction_edge": {"shift_eV": 0.085, "weight_kept_percent": 98, "on_the_dopant_percent": 0.7}, "valence_edge": {"shift_eV": 0.292, "weight_kept_percent": 79, "on_the_dopant_percent": 7.1, "split_between": [{"shift_eV": -0.59, "weight_percent": 19}, {"shift_eV": 0.293, "weight_percent": 79}]}, "next_valleys": [{"band": "conduction", "at": "L", "from_the_edge_when_undoped_eV": 0.451, "change_eV": 0.012}], "free_holes": {"undoped_in_a_uniform_background": {"gap_change_eV": 0.03, "optical_mass_in_electron_masses": 0.361, "unscreened_plasma_energy_eV": 2.36}, "undoped_with_rigid_bands": {"optical_mass_in_electron_masses": 0.359, "unscreened_plasma_energy_eV": 2.37, "states_at_the_fermi_level_per_eV_cm3": 5.6e+21}}, "band_at_the_fermi_surface": {"slope_over_the_undoped_band's": 0.94, "at_each_pair_of_k_points": [0.93, 0.93, 0.94], "with_only_the_seven_nearest_put_down_to_the_array": 0.81, "with_the_array's_own_slowing": 0.73, "weight_kept_percent": 59, "on_the_dopant_percent": 10.0, "mostly_in_its_shell": "p", "on_the_replaced_atom_when_undoped_percent": 1.3}, "scattering_potential_for_holes_eV_ang3": 170.0, "notes": ["At some of the sampled k-points the unfolded band isn't well defined, and the values rest on the others.", "The dopant's effect on the Fermi level's depth is uncertain. Against the uniform background it's -0.07 eV by the sampled k-points, but -0.12 eV by the two cells' own k-meshes, of a depth of 0.37 eV.", "The mass with the dopant is rough, and may change much with the cell, since the band keeps only 59% of its weight at the sampled k-points."]}}, "run_times": ["PBEsol relaxation of a doped cell in VASP, 6 runs (64 atoms): 169 to 328 s each on 8 vCPUs (AMD EPYC, Intel Xeon).", "r²SCAN relaxation of a doped cell in VASP, 2 runs (64 atoms): 451 to 637 s each on 16 vCPUs (AMD EPYC, Intel Xeon).", "r²SCAN relaxation of a doped cell in VASP (64 atoms): 925 s on 32 vCPUs (AMD EPYC).", "r²SCAN bands of the doped cell in VASP, 2 runs (64 atoms): 409 to 995 s each on 32 vCPUs (AMD EPYC).", "r²SCAN stress of the doped cell in VASP (64 atoms): 1,074 s on 32 vCPUs (AMD EPYC).", "r²SCAN stress of the undoped cell in VASP (64 atoms): 699 s on 16 vCPUs (AMD EPYC).", "r²SCAN bands of the undoped cell in VASP (64 atoms): 422 s on 32 vCPUs (AMD EPYC).", "r²SCAN bands of the undoped cell with carriers in a uniform background in VASP (64 atoms): 381 s on 32 vCPUs (Intel Xeon).", "TASK bands of the doped cell in VASP (64 atoms): 1,058 s on 32 vCPUs (AMD EPYC).", "TASK bands of the undoped cell in VASP (64 atoms): 477 s on 32 vCPUs (Intel Xeon).", "TASK bands of the undoped cell with carriers in a uniform background in VASP (64 atoms): 484 s on 32 vCPUs (Intel Xeon).", "LAK bands of the doped cell in VASP (64 atoms): 968 s on 32 vCPUs (Intel Xeon).", "LAK bands of the undoped cell in VASP (64 atoms): 461 s on 32 vCPUs (AMD EPYC).", "LAK bands of the undoped cell with carriers in a uniform background in VASP (64 atoms): 417 s on 32 vCPUs (Intel Xeon).", "HSE06 bands of the doped cell in VASP (64 atoms): 1,842 s on 32 vCPUs (AMD EPYC).", "HSE06 bands of the undoped cell in VASP (64 atoms): 1,542 s on 32 vCPUs (AMD EPYC).", "HSE06 bands of the undoped cell with carriers in a uniform background in VASP (64 atoms): 1,637 s on 32 vCPUs (AMD EPYC)."]}